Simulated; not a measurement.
{"formula": "La4RhCu", "space_group": "P2_1/m", "property": "electric field gradients and quadrupole couplings", "method": {"name": "r²SCAN", "program": "dft", "known_error": "These runs use the DFT code's usual PAW data, as the ground state did."}, "notes": ["The gradients are for atoms at rest. Vzz is the tensor's principal value of largest size. A coupling is the size of eQVzz/h, for the isotope's tabulated quadrupole moment Q (Stone, IAEA, INDC(NDS)-0833, 2021). A site's number counts its element's sites in the structure's order.", "At La1, La2, La3 and Rh, a coarser mesh of k-points may change the gradient by up to a quarter, or by 0.04 × 10²¹ V/m² where it is small.", "The gradients are those of the magnetic state, whose order, uneven filling of the orbitals or slight distortion can give a site a gradient or an asymmetry that the structure's symmetry forbids. Where it makes a site's atoms differ, the largest is given. An NQR line leaves out the hyperfine field of that order, which would split it."], "caution": "The crystal's structure or ground state is in some doubt; see the notes after the results.", "structure": {"cell": {"a": 6.54, "b": 7.259, "c": 7.934, "beta": 108.03}, "sites": [["La", "2e", 0.058, 0.25, 0.3811], ["La", "2e", 0.0563, 0.25, 0.8963], ["La", "4f", 0.4909, 0.0021, 0.7553], ["Rh", "2e", 0.727, 0.25, 0.0551], ["Cu", "2e", 0.7073, 0.25, 0.5542]], "relaxed_in": "r²SCAN", "starting_structure": "a calculated one from the Alexandria database"}, "values": {"sites": {"La1": {"Vzz_1e21_V_per_m2": 5.87, "asymmetry": 0.15, "isotope": "139La", "quadrupole_coupling_size_MHz": 29.2, "highest_NQR_line_MHz": 6.25}, "La2": {"Vzz_1e21_V_per_m2": 5.81, "asymmetry": 0.4, "isotope": "139La", "quadrupole_coupling_size_MHz": 28.9, "highest_NQR_line_MHz": 6.1}, "La3": {"Vzz_1e21_V_per_m2": 11.5, "asymmetry": 0.28, "isotope": "139La", "quadrupole_coupling_size_MHz": 57.2, "highest_NQR_line_MHz": 12.2}, "Rh": {"Vzz_1e21_V_per_m2": -10.7, "asymmetry": 0.75}, "Cu": {"Vzz_1e21_V_per_m2": 5.4, "asymmetry": 0.32, "Vzz_axis": "along c", "isotope": "63Cu", "quadrupole_coupling_size_MHz": 28.7, "highest_NQR_line_MHz": 14.6}}}, "ground_state": {"method": "r²SCAN", "program": "dft", "energy_above_hull_meV_per_atom": 43, "magnetic_order": "antiferromagnetic"}, "notes_on_the_results": {"notes": ["The remaining notes are on the crystal's structure and ground state.", "Only some starts reach its moments, and DFT often gives such a metal moments that the real one lacks, so this one's may not be real."]}, "run_times": {"this_property": ["r²SCAN single point with electric field gradients (12 atoms, 540 k-points, spin-polarised): 6.9 min on 16 vCPUs (Intel Xeon).", "r²SCAN single point with electric field gradients on a coarser k-mesh as a check (12 atoms, 280 k-points, spin-polarised): 9.6 min on 16 vCPUs (Intel Xeon).", "Together these used 4.4 vCPU-hours."]}}